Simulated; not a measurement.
{"formula": "NaNiCo3O8", "space_group": "C2/m", "property": "relaxed structure and formation energy", "method": {"name": "r²SCAN+U (U = 2.4 eV on Ni and 2.3 eV on Co)", "program": "dft", "known_error": "On oxides and halides with a U in our tests, it missed measured formation enthalpies by 0.03 eV per atom and volumes by 1% on average. Its competing phases and elements may have used any of our builds. Put on one zero, their energies agreed within 0.13 meV per atom in nine of ten, but about one magnetic run in fifty ended in another state."}, "notes": ["A learned potential took the relaxation's first steps, and DFT finished it. No distortion of lower symmetry was looked for, except any that an order of spins or orbitals brings, so the crystal may be unstable against one.", "The hull is built from a list of measured and predicted phases of these elements, in the same method. Most of those were relaxed by a learned potential and then loosely by DFT, which in a few left the potential's cell as it was.", "The energies of the metals with a U, and of O₂, F₂ and Cl₂, each have a shift that is fitted to measured formation enthalpies.", "A label such as Co1 counts that element's sites, in the structure's order.", "The formation energy is relative to bcc Na, Ni's fitted energy, Co's fitted energy and O₂'s fitted energy.", "Our list of phases has no other structure of this formula, so none was compared.", "In our tests on oxides, the gap in r²SCAN with a U missed measured ones by 0.5 eV on average, and was about as often too wide as too narrow.", "r²SCAN+U can choose the wrong magnetic order, or give one to a crystal that really has none."], "caution": "Some of these results are doubtful; see the notes after them.", "structure": {"cell": {"a": 9.675, "b": 5.59, "c": 6.435, "beta": 119.07}, "sites": [["Na", "2a", 0, 0, 0], ["Ni", "2c", 0, 0, 0.5], ["Co", "2d", 0, 0.5, 0.5], ["Co", "4f", 0.25, 0.25, 0.5], ["O", "4i", 0.2202, 0, 0.6689], ["O", "4i", 0.2758, 0, 0.3306], ["O", "8j", 0.0293, 0.2454, 0.3296]], "relaxed_in": "r²SCAN+U (U = 2.4 eV on Ni and 2.3 eV on Co)", "before_relaxation": {"source": "a calculated one, made by putting other elements into a structure from the Materials Project or the Crystallography Open Database and relaxing it with the learned potential PET-OMat", "space_group": "C2/m", "cell": {"a": 9.763, "b": 5.631, "c": 6.561, "beta": 119.18}, "sites": [["Na", "2a", 0, 0, 0], ["Ni", "2c", 0, 0, 0.5], ["Co", "2d", 0, 0.5, 0.5], ["Co", "4f", 0.25, 0.25, 0.5], ["O", "4i", 0.2214, 0, 0.6659], ["O", "4i", 0.2777, 0, 0.3315], ["O", "8j", 0.0283, 0.2485, 0.3312]]}}, "values": {"formation_energy_eV_per_atom": -1.094, "energy_above_hull_meV_per_atom": 51, "band_gap_eV": 1.64, "gap_is_direct": false, "least_direct_gap_eV": 1.68, "density_g_per_cm3": 4.22, "volume_Å3_per_atom": 11.7, "magnetic_order": "antiferromagnetic", "kind_of_order_is_decided_in_this_method": true, "net_moment_μB_per_formula_unit": 0.0, "dimensions_of_bonding": 3, "is_polar": false, "nearest_neighbours_Å": {"Co–O": 1.86, "Ni–O": 1.86, "Na–O": 2.42}, "neighbours": {"Na": "6 O (4 at 2.42 and 2 at 2.48 Å)", "Ni": "6 O at 1.86 Å [NiO₆ octahedron, angles 83 to 97°]", "Co1": "6 O at 1.90 Å [CoO₆ octahedron, angles 83 to 97°]", "Co2": "6 O (2 at 1.86, 2 at 1.87 and 2 at 1.88 Å) [CoO₆ octahedron, angles 83 to 97°]", "O1": "1 Ni at 1.86 Å and 2 Co at 1.88 Å", "O2": "3 Co (2 at 1.86 and 1 at 1.90 Å) and 1 Na at 2.48 Å", "O3": "1 Ni at 1.86 Å, 2 Co at 1.87 and 1.90 Å and 1 Na at 2.42 Å"}, "shortest_distances_of_other_pairs_Å": {"Ni–Co": 2.79, "Co–Co": 2.79, "Na–Ni": 3.22, "Na–Co": 3.25}, "lowest_mixture_of_other_formulas": [{"formula": "NaCo2O4", "space_group": "Pmmn", "share_of_atoms": 0.538, "formation_energy_eV_per_atom": -1.334, "structure_is_from": "the Materials Project"}, {"formula": "Co3O4", "space_group": "Fd-3m", "share_of_atoms": 0.179, "formation_energy_eV_per_atom": -1.309, "structure_is_from": "the Materials Project"}, {"formula": "Ni7O8", "space_group": "Fm-3m", "share_of_atoms": 0.165, "formation_energy_eV_per_atom": -1.166, "structure_is_from": "our own calculations"}, {"formula": "O2", "share_of_atoms": 0.117}], "energy_above_that_mixture_meV_per_atom": 51}, "notes_on_the_results": {"notes": ["Through its 6 O, Na shares edges with 2 Ni and 4 Co, and corners with 6 Co. Through its 6 O, Ni shares edges with 2 Na and 6 Co. Through its 6 O, Co1 shares edges with 2 Ni and 4 Co, and corners with 6 Na. Through its 6 O, Co2 shares edges with 2 Na, 2 Ni and 4 Co.", "Occupations of the d shells' natural orbitals, out of 1 for each spin, with U = 2.3 eV on Co and 2.4 eV on Ni: Ni, 1.00 × 2, 0.99, 0.54, 0.53 in both spins; Co1, 0.99 × 2, 0.97, 0.34, 0.33 in both spins; Co2, majority 1.00 × 2, 0.99, 0.56, 0.55 and minority 0.99 × 2, 0.43, 0.41, 0.16.", "The electrons with a U may settle in several states, and this is the lowest that a search found in this cell.", "The least direct gap lies at the zone-boundary point k = (1, 0, 0). Here k is in the reciprocal axes of the conventional cell."]}, "run_times": {"relaxation_and_ground_state": ["r²SCAN+U single point, 15 runs: from 3 s (13 atoms, 36 k-points, light settings) to 41 s (26 atoms, 24 k-points, spin-polarised, light settings) on 4 vCPUs, summing to 4.4 min.", "r²SCAN+U single point, 6 runs (spin-polarised): from 7 s (13 atoms, 60 k-points) to 28 s (13 atoms, 120 k-points, light settings) on 16 vCPUs (AMD EPYC), summing to 1.9 min.", "r²SCAN+U search for the lowest filling of the orbitals, 3 runs (13 atoms, spin-polarised, light settings): from 18 s (18 k-points) to 3.9 min (16 k-points) on 4 vCPUs, summing to 5.4 min.", "r²SCAN+U relaxation (13 atoms, 60 k-points, spin-polarised, 6 steps): 20 s on 4 vCPUs (AMD EPYC).", "r²SCAN+U relaxation (13 atoms, 60 k-points, spin-polarised, 4 steps): 4 s on one H100 GPU.", "r²SCAN+U single point, 2 runs (13 atoms, spin-polarised): 32 s (60 k-points) and 76 s (120 k-points, light settings) on 4 vCPUs.", "r²SCAN+U single point (13 atoms, 120 k-points, spin-polarised, light settings): 26 s on 16 vCPUs (AMD EPYC).", "r²SCAN+U single point with band energies, 2 runs (13 atoms, 240 k-points, spin-polarised): 15 s (bands at 34 k-points) and 38 s (bands at 235 k-points) on 16 vCPUs (AMD EPYC).", "r²SCAN+U single point with band energies (13 atoms, 240 k-points, bands at 67 k-points, spin-polarised): 58 s on 4 vCPUs (Intel Xeon 6975P-C).", "Together these used 1.7 vCPU-hours and 4 s of an H100."]}}